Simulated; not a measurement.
{"material": "amorphous Zr₄₂Hf₃₂Si₂₆ oxide", "nominal_atomic_percent": {"Hf": 10.67, "O": 66.67, "Si": 8.67, "Zr": 14.0}, "how_its_cells_were_made": "The learned potential PET-MAD-S 1.6 cooled 6 melts of about 100 atoms (starting temperature 4000 to 4500 K) at 88 to 99 K/ps, with its pressure corrected to DFT's, to 45% of their starting temperature, and then to 300 K in a few ps. VASP, in r²SCAN+rVV10 without spin, then relaxed each glass's atoms and volume at 0 K. Springs kept the hot anions from pairing. So fast a quench leaves more disorder than a real glass has, and the composition may really crystallise or unmix.", "cell": "Number 5 of 6. One cell's values scatter about the glass's.", "atoms_in_the_cell": {"Hf": 11, "O": 68, "Si": 9, "Zr": 14}, "structure": {"method": "A learned potential's quench, last relaxed in r²SCAN+rVV10 by our DFT code.", "cubic_cell_side_angstrom": 10.894, "positions_angstrom": {"Hf": [[0.86, 3.24, 1.61], [5.18, 6.19, 3.7], [8.55, 8.16, 8.32], [5.44, 7.58, 6.84], [10.5, 5.68, 6.93], [2.17, 4.33, 8.85], [1.64, 9.05, 0.04], [4.99, 3.69, 0.77], [4.85, 9.56, 2.04], [8.49, 3.68, 2.5], [3.72, 0.81, 10.77]], "O": [[3.23, 10.36, 3.27], [10.59, 0.22, 5.17], [5.92, 5.16, 10.38], [2.38, 7.24, 0.26], [7.94, 9.25, 4.49], [3.53, 4.71, 10.2], [1.01, 3.91, 10.54], [1.5, 8.62, 8.98], [9.08, 8.47, 1.73], [10.73, 1.57, 10.04], [6.52, 6.82, 5.17], [0.72, 5.54, 5.05], [4.09, 6.97, 5.5], [7.97, 9.35, 9.9], [3.15, 2.51, 1.01], [6.58, 5.98, 7.79], [3.7, 2.4, 5.0], [6.82, 9.87, 1.66], [1.49, 4.83, 2.45], [4.59, 5.54, 1.72], [4.99, 0.77, 1.47], [4.03, 7.41, 8.54], [6.9, 3.27, 7.17], [7.86, 4.98, 3.87], [8.77, 6.43, 6.05], [3.24, 3.91, 6.96], [2.42, 8.57, 6.74], [9.73, 9.74, 7.89], [4.53, 8.06, 3.31], [5.44, 4.53, 5.26], [10.19, 7.18, 3.65], [7.06, 8.79, 7.11], [2.32, 2.22, 8.85], [6.96, 3.08, 1.26], [2.0, 7.08, 3.8], [0.19, 4.13, 8.17], [8.25, 4.46, 9.3], [4.68, 10.72, 9.35], [3.39, 9.81, 0.69], [6.91, 0.85, 8.35], [3.26, 4.84, 4.32], [0.07, 7.66, 6.2], [8.08, 1.14, 6.05], [0.83, 9.22, 1.95], [10.43, 9.84, 10.81], [8.24, 0.9, 0.37], [1.77, 6.17, 7.94], [2.28, 10.86, 5.56], [5.83, 0.24, 3.79], [5.07, 2.22, 9.89], [9.07, 2.0, 8.39], [5.33, 8.1, 0.58], [8.12, 1.98, 3.42], [4.97, 3.15, 2.75], [9.87, 6.7, 8.46], [6.91, 6.99, 2.5], [1.01, 0.45, 7.8], [9.8, 3.72, 0.92], [1.68, 1.69, 2.86], [4.98, 9.41, 5.87], [7.64, 6.95, 9.9], [10.06, 0.06, 2.46], [0.93, 2.53, 5.84], [9.3, 3.9, 6.12], [10.38, 3.16, 3.31], [1.85, 0.18, 10.31], [4.55, 1.38, 7.26], [1.04, 9.02, 4.58]], "Si": [[2.44, 7.65, 8.08], [0.53, 7.4, 4.63], [1.16, 1.14, 9.24], [7.75, 1.96, 7.43], [3.97, 3.93, 5.52], [7.07, 5.53, 9.33], [1.84, 5.44, 3.88], [5.31, 1.13, 8.64], [10.16, 9.64, 1.53]], "Zr": [[8.25, 7.32, 4.01], [6.77, 10.41, 5.45], [7.06, 1.02, 2.02], [7.43, 4.86, 5.97], [4.15, 6.56, 10.84], [10.03, 2.28, 5.12], [3.28, 8.86, 4.85], [2.56, 1.63, 6.64], [9.94, 3.53, 9.73], [0.5, 9.75, 6.59], [7.36, 8.15, 0.7], [0.96, 10.78, 3.52], [9.01, 0.17, 9.67], [3.81, 1.66, 3.07]]}}, "density": {"method": "The volume that VASP's r²SCAN+rVV10 gave after the learned potential's quench.", "known_error": "It was 4% from the measured density (root mean square) in 45 oxide glasses and dense films.", "g_per_cm3": 5.88}, "thermal_conductivity": {"method": "Calculated by the harmonic theory of Allen and Feldman, in r²SCAN+rVV10 without spin, by our plane-wave PAW DFT code. That relaxed the cell's atoms again at its volume, to 0.003 eV/Å, and found its force constants by perturbation theory, at 500 eV and Γ. They were interpolated to 4×4×4 wavevectors, with the long-ranged forces of the Born charges. A mode's diffusivity sums its couplings to the others by the heat flux, and we gave that sum's delta function a Gaussian's standard deviation of 1.2 meV, which is four spacings of the lower half of the modes. The modes have Bose–Einstein statistics, and the structure is frozen at every temperature. Anharmonicity, the long free paths of sound waves, any electrons' heat and a film's interfaces are left out.", "known_error": "It usually reads low, and it failed its check on films. For about 55 bulk oxide glasses at room temperature, it gave a median 0.8 of the measured value, and 0.65 to 1.1 for eight in ten. About a quarter of those were measured as diffusivities, which we multiplied by our own heat capacities. For 19 oxide and nitride films the median was 0.8 too, but that range was 0.5 to 1.6, and it predicted the changes between one laboratory's films no better than assuming none. In–Zn and In–Ga–Zn oxides read 0.45 to 0.75, and no oxide of Hf or Zr could be checked. Other temperatures are nearly unchecked, and the cold values can be much lower still, as Si₃N₄'s was at 100 K.", "at_300_k_w_per_m_k": 0.762, "along_x_y_and_z_at_300_k_w_per_m_k": [0.793, 0.735, 0.757], "by_temperature_w_per_m_k": {"100 K": 0.368, "150 K": 0.517, "200 K": 0.626, "250 K": 0.705, "300 K": 0.762, "400 K": 0.835, "500 K": 0.877, "600 K": 0.902}}, "dielectric_response": {"method": "Perturbation theory in r²SCAN+rVV10 by our DFT code, on a shifted 2×2×2 mesh, with the ions' part from the harmonic modes at Γ. One soft mode can dominate that part in a cell.", "known_error": "These weren't themselves checked against measurements. In 356 oxide cells both constants were a median 2% above those of a method in VASP, whose static constant erred by about 25% against measured oxides. That one was 1.6 to 1.8 times too high for five of nine films with much La or Zr, and only 0.4 to 0.6 of the four highest measured constants, those of Nb₂O₅, SrTa₂O₆, LaLuO₃ and a bismuth borate.", "electronic_dielectric_constant": 3.89, "static_dielectric_constant": 15.1, "mean_born_charges_e": {"Hf": 4.84, "O": -2.28, "Si": 3.54, "Zr": 4.99}}, "run_times": ["r²SCAN+rVV10 relaxation, perturbation theory with a field and Allen–Feldman sums in our DFT code (102 atoms): 696 s on 16 vCPUs (AMD EPYC)."]}